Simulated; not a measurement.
{"formula": "ReNCl4", "space_group": "I4", "property": "Seebeck coefficient against doping and temperature", "of": {"carriers": "holes"}, "method": {"name": "Boltzmann equation at a constant relaxation time, on HSE06's bands with spin–orbit coupling, as our own script fitted them to its levels and r²SCAN's", "program": "The DFT code and BoltzTraP2 26.3.1", "known_error": "In our only tests with gaps over 1 eV in r²SCAN, on three oxides and TiCoSb, whose gaps reach 2.2 eV, it fell short of all 14 measured coefficients, typically by a third."}, "notes": ["Each mass is that of one parabolic band with as many holes and the same conductivity or Seebeck coefficient.", "The values without an axis are for grains of all orientations side by side.", "While one sign of carrier conducts, the coefficient depends on how the relaxation time changes with energy, and not on its length. The second set of values has scattering in proportion to the density of states, which in doped crystals missed measurements by more, nearly always falling short, and sometimes had the wrong sign.", "Doping only moves the Fermi level in the static crystal's bands, which is crude at 10²¹ per cm³. Phonon drag and polarons are left out, and whether the crystal can be so doped or so heated isn't calculated.", "The remaining notes are on the crystal's structure and ground state.", "The gap of a halide in r²SCAN+rVV10 is typically 25 to 35% too narrow, by our tests."], "caution": "Some of these results are doubtful; see the notes after them.", "values": {"net_doping_per_cm3": [1e+18, 1e+19, 1e+20, 1e+21], "seebeck_coefficient_microvolt_per_K": {"300 K": [707, 510, 318, 162], "600 K": [821, 622, 425, 234], "900 K": [862, 664, 466, 269]}, "seebeck_coefficient_with_scattering_by_density_of_states_microvolt_per_K": {"300 K": [601, 403, 212, 57], "600 K": [728, 530, 333, 150], "900 K": [798, 600, 402, 212]}, "seebeck_coefficient_by_axis_microvolt_per_K": {"a": {"300 K": [704, 506, 315, 161], "600 K": [820, 622, 424, 233], "900 K": [860, 661, 463, 266]}, "c": {"300 K": [727, 529, 336, 164], "600 K": [825, 626, 428, 235], "900 K": [876, 678, 480, 284]}}, "conductivity_over_relaxation_time_1e18_per_ohm_m_s": {"300 K": [0.014, 0.14, 1.4, 12], "600 K": [0.0091, 0.091, 0.9, 8.3], "900 K": [0.0067, 0.067, 0.66, 6.3]}, "conductivity_over_relaxation_time_by_axis_1e18_per_ohm_m_s": {"a": {"300 K": [0.018, 0.18, 1.7, 15], "600 K": [0.011, 0.11, 1.1, 11], "900 K": [0.0084, 0.083, 0.83, 7.9]}, "c": {"300 K": [0.0062, 0.062, 0.62, 5.9], "600 K": [0.0043, 0.043, 0.43, 4.0], "900 K": [0.0033, 0.033, 0.33, 3.1]}}, "undoped_seebeck_coefficient_microvolt_per_K": {"900 K": null}, "undoped_seebeck_coefficient_with_scattering_by_density_of_states_microvolt_per_K": {"900 K": -665}, "undoped_seebeck_coefficient_by_axis_microvolt_per_K": {"a": {"900 K": null}, "c": {"900 K": 185}}, "undoped_conductivity_over_relaxation_time_1e18_per_ohm_m_s": {"900 K": 0.00011}, "undoped_conductivity_over_relaxation_time_by_axis_1e18_per_ohm_m_s": {"a": {"900 K": 0.00014}, "c": {"900 K": 4.7e-05}}, "undoped_carriers_of_each_sign_per_cm3": {"900 K": 7800000000000000.0}, "fermi_level_below_the_valence_band_top_eV": {"300 K": [-0.14, -0.08, -0.02, 0.06], "600 K": [-0.36, -0.24, -0.12, 0.0], "900 K": [-0.61, -0.43, -0.25, -0.07]}, "conductivity_mass_in_electron_masses": {"300 K": [2.0, 2.0, 2.1, 2.4], "600 K": [3.1, 3.1, 3.1, 3.4], "900 K": [4.2, 4.2, 4.3, 4.5]}, "seebeck_mass_in_electron_masses": {"300 K": [5.2, 5.3, 5.5, 6.8], "600 K": [6.3, 6.3, 6.3, 6.4], "900 K": [5.8, 5.8, 5.8, 5.7]}, "highest_power_factor_over_relaxation_time_1e10_W_per_m_K2_s": {"300 K": 31, "600 K": 45, "900 K": 46}, "doping_at_that_power_factor_per_cm3": {"300 K": 1e+21, "600 K": 1e+21, "900 K": 1e+21}, "seebeck_coefficient_at_that_power_factor_microvolt_per_K": {"300 K": 162, "600 K": 234, "900 K": 269}, "gap_of_these_bands_eV": 1.87}, "structure": {"cell": {"a": 8.216, "c": 4.002}, "sites": [["Re", "2a", 0, 0, 0], ["N", "2a", 0, 0, 0.4161], ["Cl", "8c", 0.0756, 0.7351, 0.9121]], "relaxed_in": "r²SCAN+rVV10", "starting_structure": "a calculated one from the Materials Project"}, "ground_state": {"method": "r²SCAN+rVV10", "program": "dft", "energy_above_hull_meV_per_atom": 108, "magnetic_order": "none"}, "notes_on_the_results": {"notes": ["The bands are r²SCAN's, corrected by a fit to HSE06's own levels at 57 k-points. Near the edges the fit misses a point that is left out of it by about 6 meV, on average.", "The bands have a gap of 1.87 eV, against a gap of 1.14 eV in r²SCAN with spin–orbit coupling.", "Within 0.3 eV of their top, the valence bands have maxima at the zone-boundary point k = (0.5, 0.5, 0.5) (2 valleys), at a point near k = (0, 0, 0.33) (2 valleys, in one spin–orbit branch, 0.06 eV lower), at the zone-boundary point k = (0.5, 0.5, 0.5) (2 valleys, 0.07 eV lower), at a point near k = (0, 0, 0.39) (2 valleys, in one spin–orbit branch, 0.08 eV lower) and further off at other points. Here k is in the reciprocal axes of the conventional cell. Valleys with a barrier of under 15 meV between them count as one. Where the coupling parts the spins, a valley that is named for a point may lie beside it. Where two bands cross, the interpolation can make the crossing look like a valley.", "The sums count the calculated bands' states within 1.2 eV of the band edges, with BoltzTraP2's limit on the Fermi function's argument (fd._FD_XMAX) set to 60. For the second set, our script finds the mean squared velocity at each energy in bins of 0.005 meV, on up to eight randomly shifted k-meshes.", "BoltzTraP2 interpolated the bands from 144 k-points that symmetry leaves distinct, and misses further points near the edges by about 3 meV. As a check, the sums were repeated with those further points in the interpolation, with other random shifts. That changes the given tables of Seebeck coefficients and conductivities by 8% or less, with a coefficient's size taken as at least 86 μV/K and at most 500. Any that it changes by over 10%, or doesn't give, is null, as is an axis's coefficient wherever its conductivity is. So is any mass or power factor that rests on one, or itself changes by over 10%, or whose best doping isn't settled.", "The undoped values hang on the gap, and the coefficient above all on the assumption that electrons and holes have the same relaxation time. At 900 K they hold only for a perfect crystal, since a real one's defects can outnumber so few carriers. At 300 and 600 K so few carriers cross the gap that they aren't given.", "The highest power factor is sought among the dopings of 10¹⁷ to 10²¹ per cm³ that give the coefficient the carriers' own sign, and leave the Fermi level within 0.5 eV of the gap. At 300, 600 and 900 K it is still rising at one of those limits.", "The remaining notes are on the crystal's structure and ground state.", "Learned potentials relaxed some other structures of this formula and put them higher, and DFT didn't calculate them, so one may still be lower."]}, "run_times": {"this_property": ["r²SCAN single point, 2 runs (6 atoms): 7 s (81 k-points) and 12 s (320 k-points) on 4 vCPUs (AMD EPYC).", "r²SCAN single point with band energies, 3 runs (6 atoms, 81 k-points): from 7 s (bands at 32 k-points) to 10 s (bands at 80 k-points) on 4 vCPUs (AMD EPYC), summing to 24 s.", "r²SCAN+SOC single point with band energies, 2 runs (6 atoms, 81 k-points): 8 s (bands at 50 k-points) and 18 s (bands at 168 k-points) on 16 vCPUs (AMD EPYC).", "r²SCAN+SOC single point with band energies, 2 runs (6 atoms, 81 k-points): 15 s (bands at 4 k-points) and 17 s (bands at 9 k-points) on 4 vCPUs (Intel Xeon).", "Gaussian-process model of a hybrid's correction to the bands, 3 runs: 1 to 2 s each on 4 vCPUs (Intel Xeon), summing to 5 s.", "HSE06+SOC single point with band energies, 2 runs (6 atoms, 45 k-points, light settings): 48 s (bands at 20 k-points) and 55 s (bands at 28 k-points) on 16 vCPUs (AMD EPYC).", "BoltzTraP2, band interpolation and Boltzmann transport, 2 runs (6 atoms, 16 bands): 33 s (144 irreducible k-points) and 35 s (184 irreducible k-points) on 4 vCPUs (AMD EPYC).", "BoltzTraP2, band interpolation and search for valleys (6 atoms, 16 bands, 144 irreducible k-points): 4 s on 4 vCPUs (Intel Xeon).", "Together these used 45 vCPU-minutes."]}}